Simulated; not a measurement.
{"formula": "Sc5TaIr6", "space_group": "Immm", "property": "electric field gradients and quadrupole couplings", "method": {"name": "r²SCAN", "program": "dft", "known_error": "These runs use's own PAW data, which differ from the ground state's."}, "notes": ["The gradients are for atoms at rest. Vzz is the tensor's principal value of largest size. A coupling is the size of eQVzz/h, for the isotope's tabulated quadrupole moment Q (Stone, IAEA, INDC(NDS)-0833, 2021). A site's number counts its element's sites in the structure's order.", "Spin–orbit coupling is left out, which can move the gradients at and beside Ta and Ir. In our tests it moved some heavy elements' by next to nothing, and Bi's in Bi₂Se₃ by over half."], "caution": "Some of these results are doubtful; see the notes after them.", "values": {"sites": {"Sc1": {"Vzz_1e21_V_per_m2": 1.38, "asymmetry": 0.85, "isotope": "45Sc", "quadrupole_coupling_size_MHz": 7.37, "highest_NQR_line_MHz": 1.46}, "Sc2": {"Vzz_1e21_V_per_m2": -0.87, "asymmetry": 0.51, "isotope": "45Sc", "quadrupole_coupling_size_MHz": 4.61, "highest_NQR_line_MHz": 0.961}, "Sc3": {"Vzz_1e21_V_per_m2": -1.19, "asymmetry": 0.05, "isotope": "45Sc", "quadrupole_coupling_size_MHz": 6.31, "highest_NQR_line_MHz": 1.35}, "Ta": {"Vzz_1e21_V_per_m2": -4.6, "asymmetry": 0.43, "isotope": "181Ta", "quadrupole_coupling_size_MHz": 353, "highest_NQR_line_MHz": 74.1}, "Ir1": {"Vzz_1e21_V_per_m2": 5.73, "asymmetry": 0.94, "Vzz_axis": "along b", "isotope": "191Ir", "quadrupole_coupling_size_MHz": 113, "highest_NQR_line_MHz": 64.4}, "Ir2": {"Vzz_1e21_V_per_m2": 9.14, "asymmetry": 0.25, "Vzz_axis": "along b", "isotope": "191Ir", "quadrupole_coupling_size_MHz": 180, "highest_NQR_line_MHz": 91.1}}}, "structure": {"cell": {"a": 4.41, "b": 6.851, "c": 13.183}, "sites": [["Sc", "2a", 0, 0, 0], ["Sc", "4i", 0, 0, 0.3279], ["Sc", "4j", 0.5, 0, 0.1629], ["Ta", "2d", 0.5, 0, 0.5], ["Ir", "4h", 0, 0.2315, 0.5], ["Ir", "8l", 0, 0.2587, 0.1631]], "relaxed_in": "r²SCAN", "starting_structure": "a calculated one from the Alexandria database"}, "ground_state": {"method": "r²SCAN", "program": "dft", "energy_above_hull_meV_per_atom": 28, "magnetic_order": "none"}, "notes_on_the_results": {"notes": ["By Löwdin's projections in the DFT code, Ir1's d orbitals hold 8.05 electrons, and dxy + dx²−y² − (dxz + dyz)/2 − dz² is −0.11, with z along the axis of Vzz; Ir2's d orbitals hold 8.09 electrons, and dxy + dx²−y² − (dxz + dyz)/2 − dz² is −0.11, with z along the axis of Vzz. These counts move charge from anions to cations, so they compare only between sites with like neighbours, and to about 0.03 electron. A positive imbalance makes Vzz more positive, but uneven p orbitals, which aren't counted, often outweigh it.", "The gradient at Ir1 and Ir2 is less sure than the known error says.", "At Sc1, Sc2, Sc3 and Ta, a coarser mesh of k-points may change the gradient by up to a quarter, or by 0.04 × 10²¹ V/m² where it is small.", "Where the asymmetry is near 1, Vzz's sign and axis say little."]}, "run_times": {"this_property": ["r²SCAN single point with electric field gradients (12 atoms, 960 k-points): 2.9 min on 4 vCPUs (Intel Xeon).", "r²SCAN single point with electric field gradients on a coarser k-mesh as a check (12 atoms, 480 k-points): 1.9 min on 4 vCPUs (Intel Xeon).", "r²SCAN single point (12 atoms, 480 k-points): 15 s on 16 vCPUs (AMD EPYC).", "Together these used 23 vCPU-minutes."]}}